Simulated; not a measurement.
{"formula": "MnZn", "space_group": "Pm-3m", "property": "vacancy", "of": {"defect": "Mn vacancy", "charge": 0}, "method": {"name": "r²SCAN supercell, relaxed in a fixed cell", "program": "dft", "known_error": "In 25 pure metals the vacancy's energy was 0.3 eV from the measured one on average and up to 1.1 eV off; no alloy or metallic compound was checked, and of magnetic compounds only two oxides, whose O vacancies were 0.3 and 0.9 eV too high."}, "notes": ["It is in an antiferromagnetic supercell of 64 atoms that repeats every 10.5 Å.", "In the compound the chemical potential of Mn is at most its element's, and wherever it is lower, the vacancy costs less by as much.", "The remaining notes are on the crystal's structure and ground state.", "r²SCAN can give a metal moments that are too large, or that the real one lacks, and can choose the wrong order.", "r²SCAN's large moments on Mn made several metals' volumes over 5% too large in our tests."], "caution": "Some of these results are doubtful; see the notes after them.", "structure": {"cell": {"a": 3.043}, "sites": [["Mn", "1a", 0, 0, 0], ["Zn", "1b", 0.5, 0.5, 0.5]], "relaxed_in": "r²SCAN", "starting_structure": "a measured one from the Crystallography Open Database"}, "values": {"formation_energy_with_its_atom_put_in_its_element_eV": 0.68, "the_same_with_no_atom_moved_eV": 1.42, "element_as": "antiferromagnetic δ-Mn (space group Im-3m, lower in r²SCAN than its usual form)", "change_of_net_moment_muB": 3.6}, "ground_state": {"method": "r²SCAN", "program": "dft", "energy_above_hull_meV_per_atom": 0, "magnetic_order": "antiferromagnetic"}, "notes_on_the_results": {"notes": ["The energy with no atom moved is rough, since it adds the gain by relaxing as found on the relaxation's coarser k-points.", "Relaxing moves the nearest atoms: 8 Zn by 0.26 Å inwards; 6 Mn by 0.13 Å outwards.", "The final run's finer k-points lowered the vacancy's energy by 0.09 eV, which is included. A learned potential (PET-OMat) gave DFT its first guess, and found no other low minimum by pushing the atoms around this vacancy."]}, "run_times": {"this_property": ["The learned potential PET-OMat, relaxations of a supercell with a vacancy (63 atoms, 1 defect position): 40 s on 16 vCPUs (AMD EPYC).", "r²SCAN relaxation in a fixed cell, 2 runs (3×3×3 k-mesh, spin-polarised, 4 steps): 28 s (64 atoms) and 29 s (63 atoms) on 16 vCPUs (Intel Xeon).", "r²SCAN single point, 2 runs (4 atoms, spin-polarised): 5 s (432 k-points) and 12 s (3,456 k-points) on 4 vCPUs (Intel Xeon).", "r²SCAN single point, 2 runs (63 atoms, spin-polarised): 30 s (3×3×3 k-mesh) and 1.9 min (6×6×6 k-mesh) on 16 vCPUs (Intel Xeon).", "Together these used 66 vCPU-minutes.", "Its runs, timed or not, include those on the perfect crystal, but not any shared ones behind its element's energy."]}}